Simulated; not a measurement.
{"formula": "C5H5O4Cl", "space_group": "P-1", "property": "spin–orbit splittings at the band edges", "method": {"name": "r²SCAN with spin–orbit coupling", "program": "dft", "known_error": "In our tests on 11 semiconductors with no atom heavier than tellurium, r²SCAN's split-off energies were typically 5% under the measured ones (in Carrier and Wei, arXiv:cond-mat/0403409), while its gaps are usually too narrow, and its spin splittings have had only one test against measurement (Sakano et al., arXiv:1205.3005)."}, "notes": ["The bands, and so the gap, were made self-consistent with spin–orbit coupling, with no atom moved.", "The crystal has an inversion, which with time reversal keeps every level twofold, so no band's spins are split.", "Coordinates of k are in the reciprocal axes of the conventional cell.", "The remaining notes are on the crystal's structure and ground state.", "In a crystal of molecules, the gap in r²SCAN+rVV10 was typically 35 to 45% narrower than by G₀W₀ in our tests."], "values": {"r²SCAN_gap_without_the_coupling_eV": 3.78, "r²SCAN_gap_with_the_coupling_eV": 3.78, "valence_top_at": "near k = (−0.06, 0.13, 0.04)", "conduction_bottom_at": "zone-boundary point k = (0.5, 0, 0)", "valence_spin_splitting_meV": 0, "valence_spin_splitting_coefficient_α_eV_Å": 0, "conduction_spin_splitting_meV": 0, "conduction_spin_splitting_coefficient_α_eV_Å": 0}, "structure": {"cell": {"a": 6.695, "b": 6.772, "c": 7.283, "alpha": 88.75, "beta": 75.66, "gamma": 81.61}, "sites": [["C", "2i", 0.0271, 0.2259, 0.1779], ["C", "2i", 0.0271, 0.7358, 0.986], ["C", "2i", 0.1063, 0.7223, 0.6271], ["C", "2i", 0.2324, 0.6332, 0.9929], ["C", "2i", 0.2851, 0.8422, 0.5759], ["H", "2i", 0.0157, 0.7553, 0.5212], ["H", "2i", 0.0809, 0.2165, 0.8805], ["H", "2i", 0.1702, 0.5642, 0.6148], ["H", "2i", 0.3977, 0.5304, 0.1612], ["H", "2i", 0.4445, 0.1508, 0.5818], ["O", "2i", 0.2517, 0.5987, 0.1669], ["O", "2i", 0.2702, 0.0116, 0.6413], ["O", "2i", 0.3736, 0.5837, 0.8501], ["O", "2i", 0.4477, 0.7552, 0.4524], ["Cl", "2i", 0.2738, 0.1013, 0.1671]], "relaxed_in": "r²SCAN+rVV10", "starting_structure": "a measured one from the Crystallography Open Database"}, "ground_state": {"method": "r²SCAN+rVV10", "program": "dft", "energy_above_hull_meV_per_atom": 188, "magnetic_order": "none"}, "notes_on_the_results": {"notes": ["Without the coupling, neither edge is a threefold level that lies clear of the other bands, so no split-off energy is given.", "The remaining notes are on the crystal's structure and ground state.", "Its volume ends 7% smaller than in the measured structure from which it began. The calculation leaves out thermal and zero-point expansion."]}, "run_times": {"this_property": ["r²SCAN single point, 2 runs (30 atoms): 4 s (36 k-points) and 12 s (144 k-points) on 16 vCPUs (AMD EPYC).", "r²SCAN single point with band energies, 2 runs (30 atoms, 36 k-points): 7 s (bands at 53 k-points) and 15 s (bands at 139 k-points) on 16 vCPUs (AMD EPYC).", "r²SCAN+SOC single point with band energies (30 atoms, 36 k-points, with a search for the band edges over many further k-points): 18 s on 16 vCPUs (AMD EPYC).", "Together these used 15 vCPU-minutes."]}}